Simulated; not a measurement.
{"subject": "Diffusion of one Mo adatom on Mo(110) with In in a quarter of its top layer", "series": ["Adatoms on Mo(110) with In in a quarter of its top layer, in which the adatom changes", "Mo adatoms on Mo(110), with a solute in a quarter of its top layer, in which the solute changes"], "substrate": "The cell has In₄Mo₆₀ and one adatom, in 10.89 × 10.89 Å at 109°, and is 22.2 Å high. It was cut from the bcc crystal (a = 3.143 Å in r²SCAN+rVV10), with close-packed rows along x, and its lowest 32 atoms are held. The added element's arrangement is a chosen model, p(2×2), and wasn't compared with others, such as mixed, clustered or misfitted ones. The clean slab was relaxed in each semilocal method, also from one random shake, which found nothing lower by over 0.02 eV. No other reconstruction was tried, whatever the real face does.", "method": {"r²SCAN+rVV10": "Plane-wave PAW in the DFT code, with a cutoff of 450 eV (the middle of a smooth one), 3 × 3 k-points centred on Γ, Gaussian smearing of 0.15 eV extrapolated to zero, and a dipole correction. Spin is collinear, with a free moment. Each site and saddle is converged to 0.03 eV/Å on DFT's own forces, and each saddle's DFT curvature along its path is negative or nearly zero, unless a doubt says otherwise. Forces had an SCF tolerance of 1e-6 eV an atom, which is looser than the default. Each energy had the default, and the program's search for lower electronic states.", "PBEsol": "Converged in the same way at its own lattice constant (-0.4%), with a cutoff of 420 eV. Its points began at r²SCAN+rVV10's, and it had no search of its own for other sites or paths.", "RPBE": "Converged in the same way at its own lattice constant (+1.0%), with a cutoff of 420 eV. Its points began at r²SCAN+rVV10's, and it had no search of its own for other sites or paths.", "search": "The learned potential PET-MAD-S v1.6.0 and then PET-OMAD-S v1.0.0, corrected to this case's 36 r²SCAN+rVV10 points, proposed the structures. From 14 unlike places it found 2 sites and traced 4 paths between sites, and 2 exchanges with one surface atom, of which DFT followed the lowest if it came within about 0.6 eV of the hops. Every energy here is DFT's, but which sites a saddle joins, and the stability of each point in other directions, rest on that corrected potential.", "left_out": "The energies have no zero-point or thermal part, and no spin–orbit coupling. The cell is neutral, and the surface has no defects but those named."}, "known_errors": ["No measurement on a strained, capped, alloyed or partly covered metal was compared. Against 87 measured barriers on flat faces, mostly of metals, r²SCAN+rVV10's median error is 26% (0.08 eV), more often too high than too low, which misses our mark of 20%. Between cases that share an adatom or a substrate and differ by over 0.1 eV, it has the right order in 169 of 186 pairs, with a mean error of 47% of the mean difference. The measurements have errors too, and those of different laboratories sometimes differ severalfold. On the 67 that all three have, the median errors are 25% in r²SCAN+rVV10, 26% in PBEsol and 19% in RPBE.", "Against 26 measured adsorption energies of metal atoms, nearly all on metals, r²SCAN+rVV10's median error is 26% (0.53 eV; always guessing the measured median gives 15%), and it binds too strongly in 21. That misses our mark of 10%.", "A harder search from other starts, begun on another potential, was made for 24 random cases of this sort. It changed none of 31 barriers by over 0.03 eV, and 2 more had a value in only one of the searches. Rearranged structures are only met by chance, and it met one over 0.1 eV below the usual search's lowest in 1 of those cases. In one its lowest site was 1.6 eV (20%) higher.", "In 15 random cases on flat metals, two more layers with a finer k-mesh and more vacuum changed barriers by a mean of 0.01 eV (2% of their mean size) and at most 0.03 eV, and adsorption energies by a mean of 0.04 eV (1% or less of their mean size) and at most 0.14 eV. In 1 case the larger cell gave no barrier. In one more the two cells' lowest sites were unlike structures, 2.8 eV apart.", "In 11 random cases on flat metals, a wider cell changed barriers by a mean of 0.01 eV (3% of their mean size) and at most 0.07 eV, and adsorption energies by a mean of 0.04 eV (1% of their mean size) and at most 0.11 eV. In one more the two cells' lowest sites were unlike structures, 1.1 eV apart."], "meanings": "An adsorption energy is from the clean slab and the free atom, and is negative where the atom binds. A barrier for hopping is the highest saddle on the lowest route that was found from the adatom's lowest site to a copy of it, less that site's energy. A structure counts as rearranged, and not as a site, if an atom of the slab has left its place, or if the adatom lies over 2 Å below where it would touch the slab from above (by covalent radii). In an exchange the adatom takes a surface atom's place, and that atom becomes the adatom. Its barrier also counts from the lowest site.", "energies_eV": {"barrier for hopping, in the easiest direction": {"r²SCAN+rVV10": 1.692, "PBEsol": 1.841, "RPBE": 1.695}, "barrier for exchange with a surface atom": {"r²SCAN+rVV10": 2.243, "PBEsol": 2.174, "RPBE": 1.923}, "adsorption energy": {"r²SCAN+rVV10": -4.554, "PBEsol": -5.65, "RPBE": -4.427}, "energy after an exchange, from the adatom's lowest site": {"r²SCAN+rVV10": -1.188}}, "agreement_between_methods": ["The barrier for hopping spans 0.149 eV among these 3 methods, or 9% of their mean size.", "The adsorption energy spans 1.223 eV among these 3 methods, or 25% of their mean size.", "Of the easiest hop and exchange, the easiest hop is lower in r²SCAN+rVV10, PBEsol and RPBE.", "They agree on the sign of each energy that more than one of them gives."], "rates_per_second": {"about": "At 25, 100, 250 and 400 °C, for crossing one copy of that saddle from the site that its barrier counts from, by transition-state theory with no tunnelling or recrossing. Every method takes r²SCAN+rVV10's prefactors, which treat the adatom alone, on a held slab, as a quantum harmonic oscillator. The prefactors haven't been checked against measurements, and an error of 0.1 eV in a barrier changes a rate 49-fold at 25 °C and 5.6-fold at 400 °C.", "hopping, in the easiest direction": {"prefactor": "1.7e13, 1.6e13, 1.6e13, 1.6e13 (from vibrations of 3.2, 3.4 and 7.0 THz at the site, and 1.1 and 4.7 THz across the saddle)", "r²SCAN+rVV10": "4.1e-16, 2.3e-10, 8.0e-4, 3.4e0", "PBEsol": "1.3e-18, 2.2e-12, 2.9e-5, 2.6e-1", "RPBE": "3.7e-16, 2.1e-10, 7.5e-4, 3.2e0", "fastest_over_slowest": "3.3e2, 1.0e2, 27, 13"}, "exchange with a surface atom": {"prefactor": "1.7e13, 1.6e13, 1.6e13, 1.6e13 (assumed to be that for hopping in the easiest direction, so these rates may be tenfold off or more)", "r²SCAN+rVV10": "2.0e-25, 8.2e-18, 3.9e-9, 2.6e-4", "PBEsol": "2.9e-24, 7.0e-17, 1.8e-8, 8.4e-4", "RPBE": "5.2e-20, 1.7e-13, 4.8e-6, 6.4e-2", "fastest_over_slowest": "2.6e5, 2.1e4, 1.2e3, 2.5e2"}}, "routes_in_r²SCAN+rVV10": {"barrier for hopping, in the easiest direction": "Routes of this height span the whole plane. On the corrected potential one of them has 2 moves, of 3.3 and 2.1 Å, and advances by (-5.5, 0.0) Å.", "barrier for exchange with a surface atom": "On the corrected potential the In atom that is pushed out ends 4.9 Å from where the adatom was."}, "sites_and_saddles_in_r²SCAN+rVV10": {"lowest site": {"place": "0.3 Å from a threefold site", "nearest_neighbours_A": "2 Mo at 2.42, 1 Mo at 2.56", "height_over_the_clean_slab's_outermost_atom_A": 1.17, "most_displaced_atom_of_the_slab": "In, by 0.19 Å", "adatom's_Bader_charge_e": -0.09, "adatom's_Hirshfeld_moment_muB": 0.0, "change_in_the_work_function_eV": -0.43, "atoms_around_the_adatom_A": "Mo 0.00 0.00 0.00; Mo 0.51 1.55 -1.79; Mo -1.30 -1.00 -1.79; Mo 1.50 -1.06 -1.77; In -2.23 1.57 -0.98; In 3.26 1.56 -1.16; In -0.38 -3.59 -1.16; Mo -0.41 0.29 -3.95"}, "saddle of the hop": {"energy_over_the_lowest_site_eV": 1.692, "place": "the site atop an atom", "nearest_neighbours_A": "1 Mo at 2.24", "height_over_the_clean_slab's_outermost_atom_A": 1.49, "most_displaced_atom_of_the_slab": "In, by 0.09 Å", "adatom's_Bader_charge_e": 0.13, "adatom's_Hirshfeld_moment_muB": 2.72, "cell's_moment_muB": 2.57, "change_in_the_work_function_eV": -0.4, "adatom's_rough_share_of_the_motion_along_the_path": 0.9, "atoms_around_the_adatom_A": "Mo 0.00 0.00 0.00; Mo 0.00 0.01 -2.24; In 0.91 -2.58 -1.41; In -0.92 2.59 -1.41; Mo 2.73 0.00 -2.11; Mo -2.74 0.01 -2.11; Mo -1.82 -2.57 -2.17; Mo 1.82 2.58 -2.17"}, "saddle of the exchange": {"energy_over_the_lowest_site_eV": 2.243, "nearest_neighbours_A": "2 Mo at 2.33", "height_over_the_clean_slab's_outermost_atom_A": 1.02, "most_displaced_atom_of_the_slab": "In, by 1.99 Å, with its neighbours 2 Mo at 2.76, 1 Mo at 2.87 Å", "adatom's_Bader_charge_e": 0.07, "adatom's_Hirshfeld_moment_muB": 0.7, "cell's_moment_muB": 0.47, "change_in_the_work_function_eV": -0.28, "adatom's_rough_share_of_the_motion_along_the_path": 0.55, "atoms_around_the_adatom_A": "Mo 0.00 0.00 0.00; Mo 1.43 0.85 -1.64; Mo -0.33 -1.63 -1.64; In -2.33 1.64 0.38; Mo 2.45 -1.73 -1.61; Mo 0.64 3.39 -1.63; Mo -2.98 -1.74 -1.63; Mo 0.60 -0.43 -3.83"}, "end of the exchange": {"energy_over_the_lowest_site_eV": -1.188, "nearest_neighbours_A": "2 Mo at 2.64, 1 Mo at 2.69, 1 Mo at 2.70, 2 Mo at 2.72, 1 In at 3.10, 2 Mo at 3.11", "height_over_the_clean_slab's_outermost_atom_A": -0.55, "most_displaced_atom_of_the_slab": "In, by 2.74 Å, with its neighbours 2 Mo at 2.78, 1 Mo at 3.10, 1 Mo at 3.12 Å", "place": "in the place of the atom that it pushed out", "adatom's_Bader_charge_e": -0.01, "adatom's_Hirshfeld_moment_muB": 0.0, "change_in_the_work_function_eV": -0.16, "atoms_around_the_adatom_A": "Mo 0.00 0.00 0.00; Mo 0.83 -2.50 -0.09; Mo 2.63 0.05 -0.09; Mo -2.69 -0.10 -0.10; Mo -0.81 2.57 -0.10; Mo -0.90 -1.29 -2.22; Mo 0.92 1.28 -2.22; In -1.82 1.29 2.15; Mo 1.79 -1.26 -2.21; Mo -1.79 1.26 -2.21; Mo -1.83 -2.61 -0.07; Mo 1.85 2.59 -0.07"}, "other site 1": {"energy_over_the_lowest_site_eV": 0.816, "nearest_neighbours_A": "1 Mo at 2.35, 2 Mo at 2.54", "height_over_the_clean_slab's_outermost_atom_A": 1.12, "most_displaced_atom_of_the_slab": "In, by 0.83 Å", "adatom's_Bader_charge_e": -0.09, "adatom's_Hirshfeld_moment_muB": 0.0, "change_in_the_work_function_eV": -0.36, "atoms_around_the_adatom_A": "Mo 0.00 0.00 0.00; Mo 0.85 1.21 -1.82; Mo 1.15 -1.56 -1.64; Mo -1.86 0.56 -1.64; In -1.52 -2.16 -0.62; Mo -0.23 -0.32 -3.91; Mo 3.49 1.04 -1.77; Mo -0.19 3.64 -1.77"}}, "clean_surface": {"work_function_eV": {"r²SCAN+rVV10": 4.65, "PBEsol": 4.61, "RPBE": 4.33}}, "free_atom": {"moment_muB": {"r²SCAN+rVV10": 6.0, "PBEsol": 6.0, "RPBE": 6.0}}, "run_times": ["r²SCAN+rVV10 relaxation of a bulk metal in the DFT code (1 atoms): 9 s on 8 vCPUs (AMD EPYC).", "r²SCAN+rVV10 relaxation of a clean slab (64 atoms): 429 s on 16 vCPUs (AMD EPYC).", "search for sites and paths on the learned potential PET-MAD-S v1.6.0 (65 atoms): 204 s on 8 vCPUs (AMD EPYC).", "r²SCAN+rVV10 single points that steer the search in the DFT code, 8 runs (65 atoms): 127 to 329 s each on 16 vCPUs (AMD EPYC).", "search for sites and paths on the learned potential PET-OMAD-S v1.0.0, corrected to the DFT points so far, 4 runs (65 atoms): 165 to 224 s each on 8 vCPUs (AMD EPYC).", "r²SCAN+rVV10 points that settle a minimum, and its search for lower states, in the DFT code, 3 runs (65 atoms): 506 to 790 s each on 16 vCPUs (AMD EPYC).", "r²SCAN+rVV10 points that settle a saddle, and its search for lower states, in the DFT code, 2 runs (65 atoms): 580 to 733 s each on 16 vCPUs (AMD EPYC).", "r²SCAN+rVV10 single point of a clean slab, with the search for lower states, in the DFT code (64 atoms): 365 s on 16 vCPUs (AMD EPYC).", "r²SCAN+rVV10 states of a free atom in the DFT code (1 atoms): 25 s on 8 vCPUs (AMD EPYC).", "r²SCAN+rVV10 single points for the adatom's vibrations in the DFT code, 2 runs (65 atoms): 175 to 372 s each on 16 vCPUs (AMD EPYC).", "PBEsol relaxation of a bulk metal in the DFT code (1 atoms): 7 s on 8 vCPUs (AMD EPYC).", "PBEsol relaxation of a clean slab, 2 runs (64 atoms): 28 to 211 s each on 16 vCPUs (AMD EPYC).", "PBEsol single point of a clean slab, with the search for lower states, in the DFT code (64 atoms): 180 s on 16 vCPUs (AMD EPYC).", "PBEsol states of a free atom in the DFT code (1 atoms): 10 s on 8 vCPUs (AMD EPYC).", "PBEsol points that settle a minimum, and its search for lower states, in the DFT code (65 atoms): 243 s on 16 vCPUs (AMD EPYC).", "PBEsol points that settle a saddle, and its search for lower states, in the DFT code, 2 runs (65 atoms): 335 to 1,032 s each on 16 vCPUs (AMD EPYC).", "RPBE relaxation of a bulk metal in the DFT code (1 atoms): 7 s on 8 vCPUs (AMD EPYC).", "RPBE relaxation of a clean slab, 2 runs (64 atoms): 25 to 210 s each on 16 vCPUs (AMD EPYC).", "RPBE single point of a clean slab, with the search for lower states, in the DFT code (64 atoms): 216 s on 16 vCPUs (AMD EPYC).", "RPBE states of a free atom in the DFT code (1 atoms): 9 s on 8 vCPUs (AMD EPYC).", "RPBE points that settle a minimum, and its search for lower states, in the DFT code (65 atoms): 223 s on 16 vCPUs (AMD EPYC).", "RPBE points that settle a saddle, and its search for lower states, in the DFT code, 2 runs (65 atoms): 410 to 579 s each on 16 vCPUs (AMD EPYC)."]}